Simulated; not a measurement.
{"formula": "Sr2PdZn3Ga4", "space_group": "P-4m2", "property": "surface energy and work function", "of": {"face": "(1 1 2)", "termination": "ZnGa, with Sr2PdZnGa2 at 0.65 Å beneath it as cut"}, "method": {"name": "r²SCAN on a slab", "program": "dft", "known_error": "In our r²SCAN tests, work functions were 0.2 eV too low on average and up to 0.7 (37 faces of 16 crystals), and five elements' mean surface energies within 21% of measurement; compounds' are untested."}, "notes": ["The surface stress is rough: in our test on one face of a metal, it went from 0.8 to 1.9 N/m with the mesh and the thickness.", "The cut breaks 10.6 Sr–Ga (3.36 to 3.45 Å), 7.9 Sr–Zn (3.33 to 3.40 Å), 7.9 Zn–Ga (2.54 to 2.61 Å), 2.6 Ga–Ga (3.09 Å), 2.6 Pd–Ga (2.54 Å), 2.6 Pd–Zn (3.09 Å) and 2.6 Sr–Pd (3.40 Å) bonds per nm², for the two new faces together.", "The slab is bare and stoichiometric. A learned potential (PET-OMat) chose its cut and starting positions, from which r²SCAN relaxed it. A reconstruction may have been missed, and no other thickness was tried."], "values": {"surface_energy_J_per_m2": 0.83, "work_function_eV": 3.45, "tensile_surface_stress_averaged_over_directions_N_per_m": 0.6, "outer_atoms_move_out_from_slab_middle_A": {"Zn": -0.29, "Ga": -0.15}}, "structure": {"cell": {"a": 4.367, "c": 10.578}, "sites": [["Sr", "2g", 0, 0.5, 0.247], ["Pd", "1a", 0, 0, 0], ["Zn", "1b", 0.5, 0.5, 0], ["Zn", "2g", 0, 0.5, 0.6345], ["Ga", "1c", 0.5, 0.5, 0.5], ["Ga", "1d", 0, 0, 0.5], ["Ga", "2g", 0, 0.5, 0.8778]], "relaxed_in": "r²SCAN", "starting_structure": "a calculated one from the Alexandria database", "slab": {"atoms": 40, "thickness_A": 10.7, "surface_cell": {"a": 6.18, "b": 12.25, "gamma": 90.0}}}, "ground_state": {"method": "r²SCAN", "program": "dft", "energy_above_hull_meV_per_atom": 41, "magnetic_order": "none"}, "run_times": {"this_property": ["The learned potential PET-OMat, first guess at the structure, which DFT may not use (10 atoms): 12 s on 4 vCPUs (AMD EPYC).", "The learned potential PET-OMat, screening and relaxations of candidate slabs, 3 runs (at most 112 atoms): from 30 s (1 face) to 4.5 min (13 faces) on 16 vCPUs (Intel Xeon), summing to 5.8 min.", "r²SCAN relaxation in a fixed cell, 4 runs (cell with vacuum): from 59 s (20 atoms, 81 k-points, 5 steps) to 2.7 min (40 atoms, 18 k-points, 7 steps) on 16 vCPUs (Intel Xeon), summing to 7.0 min.", "r²SCAN single point, 7 runs: from 22 s (10 atoms, 1,183 k-points) to 2.3 min (40 atoms, 45 k-points, cell with vacuum) on 16 vCPUs (Intel Xeon), summing to 8.8 min.", "Together these used 5.8 vCPU-hours.", "These runs were for 4 cuts of its faces together."]}}